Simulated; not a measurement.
{"formula": "Ca2FeN2", "space_group": "C2/m", "property": "core-level shift in X-ray photoemission", "of": {"line": "Fe 2p", "reference": "LaFePO, in space group 129"}, "method": {"name": "r²SCAN without spin–orbit coupling, with a core electron lifted to the lowest empty level on one atom in a supercell of 60 atoms, and the valence electrons relaxed (ΔSCF). Our own script subtracts the reference crystal's result", "program": "VASP 6.6.1, with our DFT code and pydefect 0.10.1 for a charged supercell's images", "known_error": "Our only tests on magnets were ten lines of Fe, Co, Ni, NiO, Co₃Sn₂S₂, CuBi₂O₄ and VN (to which r²SCAN gives moments), of which divalent Cu's lay 1.9 eV below the measured one with the electron lifted as here, and the others from 0.7 below to 0.4 above, while in ionic oxides without moments most lines were about 1 eV too high."}, "notes": ["Counted from the valence band's top, as the known error's measurements of such crystals are too, a shift tells as much of that top as of the atom's charge. Counted from the Fermi level, as most spectra are, the line would lie higher by up to that top's real distance from the conduction band. The top is r²SCAN's, whose error differs between kinds of state, so a small shift between two crystals with unlike tops may be the functional's.", "A positive shift is a higher binding energy than the reference's. The initial-state part is from the level's depth in the ground state, and the screening part is positive where the hole is screened less well than in the reference. Satellites, vibrations and surfaces are left out.", "The reference was calculated at its structure as relaxed in r²SCAN.", "The remaining notes are on the crystal's structure and ground state.", "r²SCAN can choose the wrong magnetic order, or give one to a crystal that really has none."], "caution": "Some of these results are doubtful; see the notes after them.", "values": {"binding_energy_from_the_valence_band_top_eV": 707.98, "binding_energy_shift_eV": 1.18, "initial_state_part_eV": 0.61, "screening_part_eV": 0.57, "counted_from": "the valence band's top", "reference_counted_from": "the Fermi level"}, "structure": {"cell": {"a": 10.835, "b": 4.957, "c": 6.778, "beta": 121}, "sites": [["Ca", "4i", 0.0393, 0, 0.2653], ["Ca", "4i", 0.3222, 0, 0.907], ["Fe", "4i", 0.3706, 0, 0.376], ["N", "4i", 0.1876, 0, 0.1117], ["N", "4i", 0.4797, 0, 0.698]], "relaxed_in": "r²SCAN", "starting_structure": "a calculated one from the Materials Project"}, "ground_state": {"method": "r²SCAN", "program": "our DFT code", "energy_above_hull_meV_per_atom": 0, "magnetic_order": "antiferromagnetic"}, "notes_on_the_results": {"notes": ["The spins were started in the crystal's antiferromagnetic order. The reference, LaFePO, is calculated with no moments allowed, so any shift includes what the moments themselves do. The calculated moment on Fe, if it is real, would split the line into a multiplet. That is left out, since the level is averaged over both spins, so a spectrum's tallest peak may lie elsewhere. The hole changes its atom's valence moment from 2.6 to 1.7 μB. A real line then has satellites, and this is the energy of its best screened part.", "In r²SCAN, whose gaps are usually too narrow, the hole pulls an empty level down to the valence band, and electrons fall into it. That makes the energy less sure than usual. With the core electron taken out, the supercell's charge then spreads through that band, and a point charge's correction for its periodic images doesn't apply. So the energy is a neutral supercell's, in which the core electron stays, and which has no such correction. That stands for photoemission with the lowered level filled, since taking an electron from the valence band's top, far from the hole, costs nothing on this scale. If a real hole pulls such a level down too, its line has satellites, and this is the energy of its best screened part.", "The level's depth is from the crystal's own cell, and the screening part from two runs of the supercell with the same settings, with the hole and without. There the hole's atom is a species of its own, and the others may have softer PAW files. The neutral supercell was run beside a charged one, and is taken since its energy is lower than that one's with the correction. Its valence band's top is placed by a further run of the crystal's own cell, with the other atoms' PAW files.", "The remaining notes are on the crystal's structure and ground state.", "Without a U, the gap in r²SCAN of a compound with moments on an open d shell can be several times too narrow."]}, "run_times": {"this_property": ["Our DFT code, PBEsol+U DFPT permittivity and Born charges with their ground state (20 atoms, 120 k-points, further k-points of its own for the field's response, spin-polarised): 3.0 min on 16 vCPUs (AMD EPYC).", "pydefect, image-charge correction: 2 s on 4 vCPUs (AMD EPYC).", "Its runs, timed or not, include those on its reference."]}}